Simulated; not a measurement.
{"formula": "P", "space_group": "Cmce", "property": "lattice thermal conductivity", "of": {"temperature_K": 600}, "method": {"name": "the phonons' Boltzmann equation with three-phonon, four-phonon and isotope scattering but none by electrons, and wave-like tunnelling between branches, on forces from r²SCAN+rVV10", "program": "The DFT code, phono3py 4.13 and FourPhonon 1.3, with our own scripts for the force constants", "known_error": "In our test of r²SCAN+rVV10 near 300 K on 14 crystals of layers or chains, and none of molecules, it was typically a factor of 1.4 from the measured value, and mostly too high. None of those was a metal or a magnet, or held hydrogen."}, "notes": ["The conductivity is a mean over directions, for the perfect lattice as it is at 0 K, whether or not that survives to this temperature.", "The force constants were fitted to the forces in 128 randomly displaced supercells.", "Across weak bonds the value is the least sure: in three layered crystals, other random supercells moved it by 11 to 24%, and the ratio of the best direction to the worst by up to 37%.", "The strongest bonds set the cubic forces' share, which says little of a loosely held atom.", "The carriers' medians are weighted by the heat that each mode carries, and that of the free path needn't be the product of the other two. These medians follow whichever modes still carry the heat, so more scattering can raise them.", "The carriers' speed along a direction is only its part that way, and the figures that name no direction are of the mean.", "Branches are counted from the lowest at each wavevector.", "The phonons' mesh has 3,990 wavevectors, and a listed mode's share of the heat is that of all its equivalent wavevectors together. The modes nearest Γ also stand for the longer waves that the mesh misses, so their shares, and those of the lowest frequencies, depend on the mesh. The four-phonon rates are sampled at random, so the lifetime and share of a mode that is scattered mostly that way can be far off.", "The grains' walls are taken to scatter every phonon.", "The heat capacity and the diffusivity too are the vibrations' alone.", "The supercells' electrons are smeared by 0.2 eV, which weakens any anomaly that comes from the Fermi surface.", "Wavevectors q are in the reciprocal axes of the conventional cell."], "caution": "Some of these results are doubtful; see the notes after them.", "values": {"conductivity_W_per_m_K": 19, "conductivity_by_axis_W_per_m_K": {"a": 39, "b": 2.8, "c": 17}, "isotopically_pure_conductivity_W_per_m_K": 19, "conductivity_in_100_nm_grains_W_per_m_K": 13, "lattice_thermal_diffusivity_mm2_per_s": 9.7, "isochoric_heat_capacity_MJ_per_m3_K": 2.0, "heat_carriers": {"median_free_path_nm": 42, "median_speed_km_per_s": 3.5, "median_lifetime_ps": 9.5, "percent_of_heat_capacity_that_carries_half_the_heat": 3.6}, "heat_carriers_along_the_best_direction": {"median_speed_km_per_s": 3.5, "median_lifetime_ps": 9.4, "percent_of_heat_capacity_that_carries_half_the_heat": 2.5}, "heat_carriers_along_the_worst_direction": {"median_speed_km_per_s": 2.2, "median_lifetime_ps": 15, "percent_of_heat_capacity_that_carries_half_the_heat": 0.3}, "frequency_below_which_heat_is_carried_cm-1": {"50%": 97, "90%": 215}, "percent_of_heat_by_frequency_cm-1": {"0 to 25": 5, "25 to 50": 14, "50 to 75": 18, "75 to 100": 15, "100 to 125": 14, "125 to 150": 8, "150 to 175": 6, "175 to 200": 7, "200 to 225": 6, "225 to 250": 4, "over 250": 5}, "percent_of_heat_by_branch": {"1": 22, "2": 24, "3": 31, "4": 8, "5": 9, "6": 3, "7 to 12": 3}, "modes_that_carry_the_most_heat": [{"branch": 2, "at": "q = (0, 1/7, 1/15)", "equivalent_wavevectors": 4, "frequency_cm-1": 24, "speed_km_per_s": 4.5, "lifetime_ps": 160, "percent_of_heat": 1.6}, {"branch": 2, "at": "q = (0, 0, 1/15)", "equivalent_wavevectors": 2, "frequency_cm-1": 24, "speed_km_per_s": 4.6, "lifetime_ps": 230, "percent_of_heat": 1.5}, {"branch": 3, "at": "q = (1/19, 1/7, 1/15)", "equivalent_wavevectors": 8, "frequency_cm-1": 58, "speed_km_per_s": 7.9, "lifetime_ps": 19, "percent_of_heat": 1.1}, {"branch": 3, "at": "q = (1/19, 1/7, 0)", "equivalent_wavevectors": 4, "frequency_cm-1": 48, "speed_km_per_s": 8.4, "lifetime_ps": 25, "percent_of_heat": 0.9}, {"branch": 2, "at": "q = (1/19, 1/7, 1/15)", "equivalent_wavevectors": 8, "frequency_cm-1": 27, "speed_km_per_s": 3.6, "lifetime_ps": 72, "percent_of_heat": 0.8}, {"branch": 3, "at": "q = (1/19, 2/7, 1/15)", "equivalent_wavevectors": 8, "frequency_cm-1": 60, "speed_km_per_s": 7.5, "lifetime_ps": 18, "percent_of_heat": 0.8}, {"branch": 2, "at": "q = (1/19, 0, 1/15)", "equivalent_wavevectors": 4, "frequency_cm-1": 26, "speed_km_per_s": 3.8, "lifetime_ps": 91, "percent_of_heat": 0.7}, {"branch": 3, "at": "q = (2/19, 1/7, 1/15)", "equivalent_wavevectors": 8, "frequency_cm-1": 97, "speed_km_per_s": 7.5, "lifetime_ps": 16, "percent_of_heat": 0.7}], "heat_capacity_weighted_anharmonic_linewidth_percent_of_frequency": 0.96, "cubic_forces_at_classical_thermal_displacements_percent_of_harmonic": 20, "four_phonon_percent_of_heat_carrying_phonons_scattering": 18, "tunnelling_percent_of_conductivity": 0}, "structure": {"cell": {"a": 3.302, "b": 10.695, "c": 4.467}, "sites": [["P", "8f", 0, 0.0991, 0.0851]], "relaxed_in": "r²SCAN+rVV10", "starting_structure": "a measured one from the Crystallography Open Database"}, "measured": ["The measured thermal conductivity of the lattice is 83 W/(m K), along a, at 300 K, by beam-offset time-domain thermoreflectance, on single crystals (Sun et al., arXiv:1606.05984, 2016). In this crystal's measurements the axes have been renamed where needed, so that a, b and c should be those of about 3.32, 10.48 and 4.38 Å. The papers and the calculated cell may name them otherwise.", "The measured thermal conductivity of the lattice is 6.5 W/(m K), along b, through the layers, at 300 K, by time-domain thermoreflectance, on single crystals (Sun et al., arXiv:1606.05984, 2016). In this crystal's measurements the axes have been renamed where needed, so that a, b and c should be those of about 3.32, 10.48 and 4.38 Å. The papers and the calculated cell may name them otherwise.", "The measured thermal conductivity of the lattice is 28 ± 5 W/(m K), along c, at 300 K, by beam-offset time-domain thermoreflectance, on single crystals (Sun et al., arXiv:1606.05984, 2016). In this crystal's measurements the axes have been renamed where needed, so that a, b and c should be those of about 3.32, 10.48 and 4.38 Å. The papers and the calculated cell may name them otherwise.", "Defects scatter too, so a real sample's value tends to lie below a perfect crystal's."], "ground_state": {"method": "r²SCAN+rVV10", "program": "dft", "energy_above_hull_meV_per_atom": 0, "magnetic_order": "none"}, "notes_on_the_results": {"notes": ["In r²SCAN+rVV10 the crystal has no gap, or one of under 0.1 eV. Heat that electrons carry, which is most of a good metal's, is left out, and so is their scattering of phonons. In our test, InAs, InSb and black phosphorus, whose calculated gaps are under 0.1 eV, came within 13% of their measured conductivities. Cu, TiC and θ-TaN came within 15% of the lattice's part in published calculations that have that scattering, but W was 4 times as high. Al was about 2 to 3.5 times as high as published even without it.", "The conductivity would be 37% higher without four-phonon scattering, and 14% lower in the relaxation-time approximation. The rise without four-phonon scattering is more than those collisions' share suggests, partly since it rests on modes with little other scattering, which are sampled coarsely.", "Our own correction for the longest sound waves, which phono3py's mesh samples poorly, gives 4% of the conductivity.", "In its harmonic spectrum, by frozen waves, a mode at Γ or on the zone's boundary is too soft, beside the calculation's noise, to be sure of its frequency or that it's real.", "The remaining notes are on the crystal's structure and ground state.", "The ground state's bands, in r²SCAN+rVV10, touch or overlap only slightly, and that functional can close a real gap."]}, "run_times": {"this_property": ["Drawing of randomly displaced supercells: 1 s on 4 vCPUs (AMD EPYC).", "r²SCAN+rVV10 single point, 132 runs: from 7 s (16 atoms, 60 k-points) to 54 s (32 atoms, 36 k-points) on 16 vCPUs, summing to 41 min.", "phono3py and FourPhonon, phonon Boltzmann transport with three-phonon scattering and randomly sampled four-phonon processes, after a fit of force constants to given forces (4 atoms, 3,990 three-phonon q-points): 14 min on 16 vCPUs (AMD EPYC).", "Together these used 15 vCPU-hours."]}}